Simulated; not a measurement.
{"formula": "Fe3CoRh12", "space_group": "P4/mmm", "property": "orbital make-up of the electronic states", "method": {"name": "r²SCAN, with Löwdin's projections of the states", "program": "our DFT code", "known_error": "In our tests on 61 crystals, our DFT code and VASP agreed within 0.05 eV on a centre and 1 point on a share nine times in ten, but another choice of orbitals often changes a share by 10 to 60% of itself, and typically moves a centre by 0.1 eV, or by 0.3 for an early metal's d and 0.7 for a metal's p."}, "notes": ["Our DFT code projects the states on free atoms' orbitals, made orthogonal by Löwdin's method, and our own script averages over energy, so counts and shares are approximate.", "A shell's centre is the mean energy of the middle 80% of its filled states, over all its element's atoms, and its marks are the means around their 10% and 90% points. Its count includes its share of the bonds, so a formally empty shell has one too.", "Energies are from the Fermi level, and states are counted down to −12 eV. A shell may have gaps between its marks, so its centre is a mean and needn't be a level. Weight in a distant band can pull a mark far out, and the centre too.", "Densities of states are of both spins, and are converged to about 5%, except beside narrow peaks and in dips. Those at the Fermi level are averaged over about 0.1 eV, so beside a steep edge they take in its tail.", "The rest of the states lies in shells that aren't named, such as most elements' outer s, or in no orbital, as between the atoms. Most metals' empty p shells aren't projected on, so their neighbours' counts and shares take in part of that weight.", "The remaining notes are on the crystal's structure and ground state.", "r²SCAN puts the magnetic metals Cr, Fe and Co too low in energy beside many of their compounds, so one that has been made can seem unstable, most of all where that element is among its competing phases.", "r²SCAN can give a metal moments that are too large, or that the real one lacks, and can choose the wrong order."], "caution": "The crystal's structure or ground state is in some doubt; see the notes after the results.", "values": {"filled_shells": {"Fe 3d": {"electrons_per_atom": 6.4, "centre_eV": -3.66, "lower_mark_eV": -5.5, "upper_mark_eV": -1.1}, "Co 3d": {"electrons_per_atom": 7.5, "centre_eV": -3.12, "lower_mark_eV": -5.1, "upper_mark_eV": -0.8}, "Rh 4d": {"electrons_per_atom": 8.3, "centre_eV": -2.9, "lower_mark_eV": -5.3, "upper_mark_eV": -0.7}}, "states_at_the_fermi_level_per_eV_per_atom": 0.79, "mean_states_per_eV_per_atom_in_ranges_from_the_fermi_level": {"−1.5 to 0 eV": 1.37, "−0.3 to 0 eV": 0.99, "0 to 0.3 eV": 0.83, "0 to 1.5 eV": 1.09}, "shares_at_the_fermi_level_percent": {"Rh 4d": 74, "Fe 3d": 10, "Co 3d": 5, "the rest": 11}, "states_at_the_fermi_level_per_eV_per_atom_of_its_element": {"Fe 3d": 0.43, "Co 3d": 0.64, "Rh 4d": 0.78}}, "structure": {"cell": {"a": 3.774, "c": 15.071}, "sites": [["Fe", "1a", 0, 0, 0], ["Fe", "2g", 0, 0, 0.2501], ["Co", "1b", 0, 0, 0.5], ["Rh", "1c", 0.5, 0.5, 0], ["Rh", "1d", 0.5, 0.5, 0.5], ["Rh", "2h", 0.5, 0.5, 0.25], ["Rh", "4i", 0, 0.5, 0.1252], ["Rh", "4i", 0, 0.5, 0.3764]], "relaxed_in": "r²SCAN", "starting_structure": "a calculated one from the Alexandria database"}, "ground_state": {"method": "r²SCAN", "program": "our DFT code", "energy_above_hull_meV_per_atom": 24, "magnetic_order": "ferrimagnetic", "kind_of_order_is_decided_in_this_method": false}, "notes_on_the_results": {"notes": ["Within 1.5 eV of the Fermi level the density of states, per eV and atom and averaged over about 0.1 eV, is highest (1.85) at −0.80 eV. Within 1.5 eV of the Fermi level it is lowest (0.75) at +0.05 eV.", "The remaining notes are on the crystal's structure and ground state.", "The magnetic order is undecided, since the lowest states are too close to rank with confidence."]}, "run_times": {"this_property": ["Our DFT code, r²SCAN single point with density of states (16 atoms, 300 k-points, 1,445-point k-mesh for the density of states, spin-polarised): 2.6 min on 16 vCPUs (Intel Xeon)."]}}